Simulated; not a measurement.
{"formula": "Rb6OBr3", "space_group": "R-3c", "property": "band gap", "method": {"name": "HSE06, without phonons or spin–orbit coupling", "program": "dft", "known_error": "We have no test on such magnets, and in our tests on 44 magnetic insulators of 3d metals HSE06 missed the measured gap by 0.7 eV on average."}, "notes": ["Coordinates of k are in the reciprocal axes of the conventional cell.", "The remaining notes are on the crystal's structure and ground state.", "r²SCAN+rVV10 can choose the wrong magnetic order, or give one to a crystal that really has none."], "values": {"band_gap_eV": 0.65, "gap_type": "indirect", "valence_top_at": "zone-boundary point k = (0, 1, 0.5)", "conduction_bottom_at": "zone-boundary point k = (0.5, 0, 0.5)", "least_direct_gap_eV": 0.89, "least_direct_gap_at": "zone-boundary point k = (0.5, 0, 0.5)"}, "structure": {"cell": {"a": 13.031, "c": 15.804}, "sites": [["Rb", "36f", 0.0264, 0.18, 0.3992], ["O", "6b", 0, 0, 0], ["Br", "18e", 0.3764, 0, 0.25]], "relaxed_in": "r²SCAN+rVV10", "starting_structure": "a calculated one from the Alexandria database"}, "ground_state": {"method": "r²SCAN+rVV10", "program": "dft", "energy_above_hull_meV_per_atom": 12, "band_gap_eV": 0.59, "magnetic_order": "antiferromagnetic"}, "notes_on_the_results": {"notes": ["The remaining notes are on the crystal's structure and ground state.", "Each spin is spread over several atoms or lies between them. The spin density's absolute value adds up to 0.89 μB per formula unit, and the moments within atomic spheres, without their signs, to 0.06. The state that counts as parallel spins has a net moment of 0.98 μB per formula unit."]}, "run_times": {"this_property": ["HSE06 single point with band energies (20 atoms, 3×3×3 k-mesh, bands at 3 k-points, spin-polarised): 2.1 min on 32 vCPUs (Intel Xeon)."]}}